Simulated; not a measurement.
{"formula": "MgCdTeSe", "space_group": "I2_12_12_1", "property": "relaxed structure and formation energy", "method": {"name": "r²SCAN+rVV10", "program": "dft", "known_error": "On compounds with a large volume per atom in our tests, it missed measured formation enthalpies by 0.06 eV per atom and volumes by 1.7% on average. Its competing phases and elements may have used any of our builds. Put on one zero, their energies agreed within 0.13 meV per atom in nine of ten, but about one magnetic run in fifty ended in another state."}, "notes": ["A learned potential took the relaxation's first steps, and DFT finished it. No distortion of lower symmetry was looked for, except any that an order of spins or orbitals brings, so the crystal may be unstable against one.", "The values with spin–orbit coupling rest on a further run, with no atom moved. All the others leave it out.", "The hull is built from a list of measured and predicted phases of these elements, in the same method. Most of those were relaxed by a learned potential and then loosely by DFT, which in a few left the potential's cell as it was.", "Our list of phases has no other structure of this formula, so none was compared.", "The gap in r²SCAN+rVV10 is typically 20 to 30% too narrow, by our tests.", "With spin–orbit coupling a gap in r²SCAN+rVV10 is usually too narrow, so it needn't be nearer the real one than the gap without."], "values": {"formation_energy_eV_per_atom": -0.912, "energy_above_hull_meV_per_atom": 83, "cohesive_energy_eV_per_atom": 3.0, "band_gap_eV": 1.8, "gap_is_direct": true, "least_direct_gap_eV": 1.8, "density_g_per_cm3": 4.68, "volume_Å3_per_atom": 30.42, "magnetic_order": "none", "formation_energy_with_spin_orbit_eV_per_atom": -0.907, "band_gap_with_spin_orbit_eV": 1.58, "least_direct_gap_with_spin_orbit_eV": 1.58, "dimensions_of_bonding": 3, "is_polar": false, "nearest_neighbours_Å": {"Mg–Se": 2.58, "Cd–Se": 2.69, "Mg–Te": 2.76}, "neighbours": {"Mg": "2 Se at 2.58 Å and 2 Te at 2.76 Å [MgSe₂Te₂ tetrahedron, angles 103 to 115°]", "Cd": "2 Se at 2.69 Å and 2 Te at 2.79 Å [CdSe₂Te₂ tetrahedron]", "Te": "2 Mg at 2.76 Å and 2 Cd at 2.79 Å", "Se": "2 Mg at 2.58 Å and 2 Cd at 2.69 Å"}, "lowest_mixture_of_other_formulas": [{"formula": "CdTe", "space_group": "F-43m", "share_of_atoms": 0.5, "formation_energy_eV_per_atom": -0.517, "structure_is_from": "the Materials Project"}, {"formula": "MgSe", "space_group": "Fm-3m", "share_of_atoms": 0.5, "formation_energy_eV_per_atom": -1.473, "structure_is_from": "the Materials Project"}], "energy_above_that_mixture_meV_per_atom": 83}, "structure": {"cell": {"a": 6.252, "b": 6.256, "c": 12.446}, "sites": [["Mg", "4c", 0, 0.25, 0.1389], ["Cd", "4c", 0, 0.25, 0.631], ["Te", "4b", 0.25, 0.0126, 0], ["Se", "4a", 0.757, 0, 0.25]], "relaxed_in": "r²SCAN+rVV10", "before_relaxation": {"source": "a calculated one from the Open Quantum Materials Database", "space_group": "I2_12_12_1", "cell": {"a": 6.307, "b": 6.316, "c": 12.557}, "sites": [["Mg", "4c", 0, 0.25, 0.1374], ["Cd", "4c", 0, 0.25, 0.6316], ["Te", "4b", 0.25, 0.0126, 0], ["Se", "4a", 0.7595, 0, 0.25]]}}, "notes_on_the_results": {"notes": ["Through its 2 Te and 2 Se, Mg shares corners with 4 Mg (Mg–Se/Te–Mg 108 to 115°) and 8 Cd. Through its 2 Te and 2 Se, Cd shares corners with 8 Mg and 4 Cd (Cd–Se/Te–Cd 107 to 108°).", "The formation energy is relative to hcp Mg, hcp Cd, trigonal Te and trigonal Se.", "No moments survive from a start with parallel spins.", "The band gap is direct, at Γ."]}, "run_times": {"relaxation_and_ground_state": ["The learned potential PET-MAD, first guess at the structure, which DFT may not use (8 atoms): 15 s on 4 vCPUs (AMD EPYC).", "r²SCAN+rVV10 single point, 3 runs (8 atoms): from 12 s (32 k-points) to 32 s (147 k-points) on 4 vCPUs (AMD EPYC), summing to 70 s.", "r²SCAN+rVV10 relaxation (8 atoms, 36 k-points, 5 steps): 21 s on 4 vCPUs (AMD EPYC).", "r²SCAN+rVV10 single point with band energies (8 atoms, 36 k-points, bands at 76 k-points): 15 s on 16 vCPUs (AMD EPYC).", "r²SCAN+rVV10 single point with band energies (8 atoms, 36 k-points, bands at 4 k-points): 19 s on 4 vCPUs (AMD EPYC).", "r²SCAN+rVV10+SOC single point with band energies, 2 runs (8 atoms, 32 k-points): 14 s (bands at 8 k-points) and 18 s (with a search for the band edges over many further k-points) on 16 vCPUs (AMD EPYC).", "Together these used 21 vCPU-minutes."]}}